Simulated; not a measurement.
{"formula": "In2CrCl2F2", "space_group": "P-1", "property": "band gap", "method": {"name": "HSE06, without phonons or spin–orbit coupling", "program": "dft", "known_error": "In our tests on 44 magnetic insulators of 3d metals, HSE06 missed the measured gap, mostly an edge of absorption, by 0.7 eV on average, and was usually too wide."}, "notes": ["Whether the gap is direct is judged in the zone of the magnetic cell, which is twice as large as the crystal's primitive cell and folds its bands.", "HSE06 with spin–orbit coupling isn't set up here for magnets.", "Spin–orbit coupling, which is left out, may change this gap.", "The remaining notes are on the crystal's structure and ground state.", "r²SCAN+U+rVV10 can choose the wrong magnetic order, or give one to a crystal that really has none."], "values": {"band_gap_eV": 2.49, "gap_type": "indirect", "least_direct_gap_eV": 2.53, "band_gap_with_spin_orbit_eV": null, "sizes_of_the_largest_moments_within_atomic_spheres_μB": {"Cr": 3.08}}, "structure": {"cell": {"a": 3.7, "b": 6.309, "c": 7.064, "alpha": 99.69, "beta": 102.98, "gamma": 106.65}, "sites": [["In", "2i", 0.4392, 0.6165, 0.2818], ["Cr", "1a", 0, 0, 0], ["Cl", "2i", 0.2754, 0.8804, 0.7324], ["F", "2i", 0.1307, 0.3087, 0.952]], "relaxed_in": "r²SCAN+U+rVV10 (U = 1 eV on Cr)", "starting_structure": "a calculated one from the Alexandria database"}, "ground_state": {"method": "r²SCAN+U+rVV10", "program": "dft", "energy_above_hull_meV_per_atom": 48, "band_gap_eV": 1.4, "magnetic_order": "antiferromagnetic"}, "run_times": {"this_property": ["HSE06 single point with band energies (14 atoms, 36 k-points, bands at 8 k-points, spin-polarised): 62 s on 16 vCPUs (Intel Xeon)."]}}